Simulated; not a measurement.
{"conductor": "W (bcc)", "grain_boundary": "asymmetric 52.2° boundary (3 -4 0)/(2 -11 10) (Σ75)", "guest": "Cl", "series": ["2.66 guests per nm² at the asymmetric 52.2° boundary (3 -4 0)/(2 -11 10) (Σ75) of W (bcc)"], "method_of_the_energies": "Plane-wave PAW DFT in our DFT code, at 0 K, without vibrations or spin–orbit coupling. The periodic cell has 302 atoms, and two boundaries about 16 Å apart, which an inversion makes alike. r²SCAN relaxed its atoms (to 0.015 eV/Å, on a coarser mesh, and without the program's test for saddles) and its third vector. The energies are single points on a mesh of 14 k-points in the whole zone, in a single layer along the normal, with a Gaussian smearing of 0.15 eV extrapolated to none, and with the search for lower electronic states on. Those in PBEsol and RPBE are on r²SCAN's structures, scaled evenly to each method's own bulk volume. The plane waves fade out smoothly around 540 eV in r²SCAN, 510 eV in PBEsol and 510 eV in RPBE. The segregation energy is the mean cost of moving a guest to the boundary from the perfect crystal, so a negative one favours the boundary. In the perfect crystal the guest has the lowest of 2 forms that r²SCAN relaxed, in holes that a learned potential proposed or in an atom's place. That cell is fixed, and has 144 sites and 64 k-points. Any of the host's atoms that are gained or lost count at the bulk's energy. The clean boundary has the same cutoffs and k-points.", "method_of_the_resistance": "Landauer transmission at zero bias between two semi-infinite perfect crystals, from plane-wave PAW DFT in our DFT code, in r²SCAN, PBEsol and LAK (the meta-GGA of Lebeda, Aschebrock and Kümmel), all on one structure. The junction's potential comes from a slab of 434 atoms, with about 15 Å or more of each crystal, k-points that span 38 Å or more, a Gaussian smearing of 0.1 eV and no search for lower electronic states. Each crystal's potential comes from a bulk run of its own. The plane waves fade out smoothly around 540 eV in r²SCAN, 510 eV in PBEsol and 570 eV in LAK. The conductance per area, G, is averaged over the electrons' energies at 300 K, with the atoms at rest, and is summed over 32 inequivalent k-points in r²SCAN, on a fixed mesh of 10×6. With G₁ and G₂ the perfect crystals' ballistic conductances, the specific resistance is 1/G − (1/G₁ + 1/G₂)/2, a formula that takes the arriving electrons' directions to be randomised. 1 fΩ m² is 10⁻¹⁵ Ω m². The junction is one boundary of the periodic cell, cut midway to the next on each side, and not relaxed again. The program's second, refined self-consistent run was left out.", "structure_found_by": "The clean boundary is the lowest that r²SCAN relaxed after a search on learned potentials. Each of its repeats was given 4 guests. 2 independent searches, and one more from their best, made 4,079 trials on the learned NEP89 and PET-MAD-XS, many with annealing, that varied the guests' places and the host's atoms. The learned PET-MAD ranked the best, and another learned potential annealed the lowest again. r²SCAN relaxed 7 candidates, and this is the lowest that ended soundly, as the relaxation's mesh ranked them. No larger repeat was tried, and the search kept the boundary to a layer about 10 Å thick. The host could rebuild, so the added resistance includes any change of the host's own form, and the segregation energy any gain that the clean boundary's search had missed.", "tests": "For three lone O and C atoms at such boundaries in Ru and Cu, finer meshes at the boundary changed the segregation energy by at most 0.025 eV (2.5%). A finer sum over k-points, with 15 Å of each crystal in place of 11, changed the added resistance by at most 3% of itself. Thicker grains weren't tested with a guest. Without one, grains about 1.7 times as thick changed the resistance by 7% in MoSi2, by 4% in Cu and by under 2% in seven other conductors. On 15 ordered grain boundaries in 11 conductors, 25 Å of each crystal in the slab changed the resistance by at most 0.5%. As a second code, SIESTA with TBtrans repeated 21 of our smaller general boundaries and faults in PBEsol, on the same structures and by the same formula. Of those, 9 had guests, and all were drawn at random. Our DFT code's whole resistance differed from SIESTA's by a median 0.9%, and by at most 19%.", "lab_check": "We found no usable measurement of what a known amount of an impurity adds to a boundary's resistance. On elemental metals' clean boundaries this method missed its lab check, as in earlier studies, since real polycrystals resisted up to several times as much. These energies haven't been compared with measurements.", "geometry": {"chosen": "At random, from the boundaries with unlike planes on the two sides that fit a small periodic cell, are turned by over 15° and lie over 10° from a symmetric one, leaving out those near Σ3 to Σ11. It stands for a general boundary, but isn't a draw from a real film's.", "lower grain": {"plane": "(3 -4 0)", "along_x": "[0 0 -1]"}, "upper grain": {"plane": "(2 -11 10)", "along_x": "[-1 -2 -2]"}, "disorientation_deg": 52.2, "that_smallest_equivalent_rotation's_axis_from_the_boundary's_normal_deg": 90, "sigma": 75, "largest_strain_of_either_grain_in_the_plane_percent": 0.0, "r²SCAN_lattice_constants_A": [3.169, 3.169, 3.169]}, "doubts": ["Some of these results are doubtful; see the notes after them."], "guests_per_nm2": 2.66, "segregation_energy_eV": {"r²SCAN": -3.95, "PBEsol": -3.36, "RPBE": -3.5}, "resistance": {"r²SCAN": {"specific_resistance_fOhm_m2": 1.68, "conductance_per_fOhm_m2": 0.3444, "perfect_crystal's_ballistic_conductance_per_fOhm_m2": {"lower grain": 0.812, "upper grain": 0.82}, "percent_of_channels_reflected": {"lower grain": 57.6, "upper grain": 58.0}, "percent_that_must_reflect_for_want_of_a_channel_at_the_same_wavevector_of_this_cell": {"lower grain": 9.0, "upper grain": 9.0}, "change_in_the_resistance_on_every_other_k_point_percent": 1.0}, "PBEsol": {"specific_resistance_fOhm_m2": 1.55, "conductance_per_fOhm_m2": 0.3744, "perfect_crystal's_ballistic_conductance_per_fOhm_m2": {"lower grain": 0.887, "upper grain": 0.899}, "percent_of_channels_reflected": {"lower grain": 57.8, "upper grain": 58.4}, "percent_that_must_reflect_for_want_of_a_channel_at_the_same_wavevector_of_this_cell": {"lower grain": 8.0, "upper grain": 9.0}, "change_in_the_resistance_on_every_other_k_point_percent": 1.4}, "LAK": {"specific_resistance_fOhm_m2": 1.98, "conductance_per_fOhm_m2": 0.2945, "perfect_crystal's_ballistic_conductance_per_fOhm_m2": {"lower grain": 0.711, "upper grain": 0.707}, "percent_of_channels_reflected": {"lower grain": 58.6, "upper grain": 58.3}, "percent_that_must_reflect_for_want_of_a_channel_at_the_same_wavevector_of_this_cell": {"lower grain": 9.0, "upper grain": 9.0}, "change_in_the_resistance_on_every_other_k_point_percent": -2.3}, "PBEsol+SOC": {"no_result": "It ran out of memory."}}, "its_range_across_methods_as_percent_of_their_mean": 24.9, "resistivity_that_one_such_boundary_across_a_line_every_10_nm_would_add_uOhm_cm": {"r²SCAN": 16.8, "PBEsol": 15.5, "LAK": 19.8}, "the_clean_boundary": {"r²SCAN_energy_J_m2": 2.64, "specific_resistance_fOhm_m2": {"r²SCAN": 1.63, "PBEsol": 1.48, "LAK": 2.01}}, "added_resistance": {"fOhm_m2": {"r²SCAN": 0.052, "PBEsol": 0.074, "LAK": -0.021}, "as_percent_of_the_clean": {"r²SCAN": 3.2, "PBEsol": 5.0, "LAK": -1.0}, "agreement": "It's within our margin of 1.5% in some of the methods.", "fOhm_m2_on_every_other_k_point": {"r²SCAN": 0.09, "PBEsol": 0.085, "LAK": 0.031}}, "the_boundary": {"about": "In r²SCAN, against the perfect crystal with as many atoms. An atom is disturbed if its dozen or so nearest neighbours lie, as a root mean square, over 0.27 Å from their places on either side. Those counts, the distances and the holes are of the host's atoms alone. A guest's neighbours reach to 1.25 times its shortest bond to another element, allowing for the atoms' sizes.", "guests": [{"height_over_the_boundary's_plane_A": -0.1, "neighbours_A": [["W", 2.51], ["W", 2.51], ["W", 2.54], ["W", 2.58], ["W", 2.87]], "Voronoi_volume_A3": 18.2, "Bader_charge_e": -0.77}, {"height_over_the_boundary's_plane_A": -0.1, "neighbours_A": [["W", 2.43], ["W", 2.44], ["W", 2.53], ["W", 2.56], ["Cl", 2.93], ["W", 3.02]], "Voronoi_volume_A3": 17.7, "Bader_charge_e": -0.78}, {"height_over_the_boundary's_plane_A": -0.3, "neighbours_A": [["W", 2.36], ["W", 2.47], ["W", 2.51], ["Cl", 2.68], ["W", 2.83]], "Voronoi_volume_A3": 18.5, "Bader_charge_e": -0.72}, {"height_over_the_boundary's_plane_A": 0.2, "neighbours_A": [["W", 2.38], ["W", 2.45], ["W", 2.48]], "Voronoi_volume_A3": 18.6, "Bader_charge_e": -0.71}], "the_guest_in_the_bulk": {"sort": "in an atom's place", "neighbours_A": [["W", 2.47], ["W", 2.47], ["W", 2.47], ["W", 2.48], ["W", 2.71]], "Voronoi_volume_A3": 15.8, "Bader_charge_e": -0.79}, "host's_atoms_gained_by_each_repeat": 1, "with_the_guests": {"repeat's_area_A2": 150.6, "excess_volume_A3_per_A2": 0.71, "disturbed_atoms_per_nm2": 32.5, "thickness_of_their_layer_A": 6.1, "change_in_pairs_within_3.83_A_per_nm2": {"W–W": -23.2}, "shortest_distances_A": {"W–W": {"here": 2.5, "in_the_bulk": 2.74}}, "roomiest_hole's_distance_to_its_atoms_A": {"here": 3.24, "in_the_bulk": 1.77}}, "clean": {"repeat's_area_A2": 150.6, "excess_volume_A3_per_A2": 0.27, "disturbed_atoms_per_nm2": 31.2, "thickness_of_their_layer_A": 5.3, "change_in_pairs_within_3.83_A_per_nm2": {"W–W": -8.0}, "shortest_distances_A": {"W–W": {"here": 2.43, "in_the_bulk": 2.74}}, "roomiest_hole's_distance_to_its_atoms_A": {"here": 2.26, "in_the_bulk": 1.77}}}, "structure": {"repeat_in_the_plane_A": [[9.507, 0.0, 0.0], [-3.169, 15.8449, 0.0]], "lower_crystal": {"fills_the_heights_below_A": 0.0, "vectors_A": [[-3.169, 0.0, 0.0], [0.0, -15.8449, 0.0], [1.5845, -2.2183, 0.3169]], "atoms_A": [["W", -7.13, -6.813, -0.158]]}, "atoms_between_A": [["W", 7.13, 6.832, 0.151], ["W", 0.79, 6.832, 0.157], ["W", 3.959, 6.83, 0.157], ["W", -0.796, 4.637, 0.458], ["W", 5.542, 4.635, 0.462], ["W", 2.368, 4.635, 0.466], ["W", 7.128, 2.405, 0.763], ["W", 3.959, 2.408, 0.766], ["W", 0.787, 2.407, 0.77], ["W", 5.546, 0.158, 1.081], ["W", 8.718, 0.153, 1.088], ["W", 2.377, 0.156, 1.09], ["W", -2.369, 13.753, 1.425], ["W", 0.801, 13.75, 1.425], ["W", 3.973, 13.753, 1.425], ["W", -0.79, 11.526, 1.759], ["W", 5.553, 11.528, 1.765], ["W", 2.385, 11.524, 1.767], ["W", 7.13, 9.331, 2.107], ["W", 3.96, 9.332, 2.107], ["W", 0.788, 9.332, 2.116], ["W", 5.534, 7.154, 2.411], ["W", 2.363, 7.16, 2.42], ["W", -0.8, 7.157, 2.42], ["W", 7.12, 4.961, 2.689], ["W", 3.945, 4.953, 2.694], ["W", 0.781, 4.966, 2.701], ["W", 8.705, 2.727, 2.956], ["W", 2.366, 2.723, 2.959], ["W", 5.536, 2.729, 2.96], ["W", 7.13, 0.474, 3.248], ["W", 3.977, 0.478, 3.249], ["W", 0.805, 0.463, 3.253], ["W", 2.401, 14.082, 3.597], ["W", -0.777, 14.076, 3.621], ["W", 5.561, 14.07, 3.63], ["W", 0.813, 11.839, 3.965], ["W", 3.976, 11.838, 3.976], ["W", -2.373, 11.846, 3.977], ["W", 5.528, 9.635, 4.372], ["W", -0.802, 9.642, 4.396], ["W", 2.362, 9.628, 4.398], ["W", 3.927, 7.46, 4.691], ["W", 7.107, 7.466, 4.693], ["W", 0.767, 7.483, 4.749], ["W", 5.511, 5.289, 4.916], ["W", 2.341, 5.292, 4.93], ["W", -0.822, 5.287, 4.936], ["W", 0.773, 3.048, 5.117], ["W", 7.105, 3.044, 5.118], ["W", 3.943, 3.029, 5.127], ["W", 8.719, 0.776, 5.378], ["W", 2.445, 0.755, 5.404], ["W", 5.574, 0.773, 5.43], ["W", 3.983, 14.387, 5.758], ["W", 0.846, 14.405, 5.765], ["W", -2.354, 14.353, 5.882], ["W", 2.362, 12.197, 6.037], ["W", -0.712, 12.191, 6.09], ["W", 5.6, 12.182, 6.173], ["W", 3.98, 9.896, 6.565], ["W", 7.123, 9.936, 6.642], ["W", 0.776, 9.983, 6.775], ["W", 5.482, 7.762, 7.042], ["W", -0.855, 7.8, 7.078], ["W", 2.314, 7.823, 7.152], ["W", 7.05, 5.577, 7.158], ["W", 3.874, 5.55, 7.168], ["W", 0.706, 5.559, 7.237], ["W", 5.481, 3.332, 7.248], ["W", 2.326, 3.318, 7.254], ["W", 8.625, 3.322, 7.298], ["W", 0.815, 1.076, 7.361], ["W", 7.219, 0.996, 7.514], ["W", 4.058, 1.039, 7.58], ["W", -0.701, 14.505, 8.054], ["W", -1.973, 12.193, 8.257], ["Cl", 4.195, 14.493, 8.26], ["Cl", 4.615, 11.414, 8.372], ["Cl", 1.699, 11.719, 8.44], ["Cl", 1.567, 14.776, 8.707], ["W", 6.435, 14.861, 8.908], ["W", 2.176, 1.21, 9.45], ["W", 3.775, 3.377, 9.493], ["W", 5.348, 5.556, 9.5], ["W", 8.978, 1.82, 9.507], ["W", 6.385, 2.51, 9.527], ["W", 1.071, 4.033, 9.559], ["W", 7.958, 4.751, 9.565], ["W", 6.867, 7.804, 9.564], ["W", 2.655, 6.254, 9.595], ["W", 0.016, 7.01, 9.611], ["W", 4.207, 8.465, 9.719], ["W", 1.541, 9.192, 9.79], ["W", -1.113, 10.017, 9.941], ["W", 5.849, 10.74, 10.349], ["W", 3.151, 11.505, 10.472], ["W", 0.395, 12.24, 10.525], ["W", -2.181, 13.033, 10.739], ["W", 4.678, 13.746, 10.942], ["W", 2.078, 14.458, 11.082], ["W", -0.567, 15.169, 11.169], ["W", -0.019, 0.087, 11.358], ["W", 6.852, 0.775, 11.391], ["W", 4.246, 1.526, 11.452], ["W", 1.594, 2.354, 11.664], ["W", 8.451, 3.065, 11.722], ["W", 5.817, 3.81, 11.724], ["W", 3.183, 4.571, 11.78], ["W", 0.525, 5.306, 11.834], ["W", 7.388, 6.04, 11.864], ["W", 4.751, 6.788, 11.906], ["W", 2.095, 7.521, 11.978], ["W", -0.547, 8.256, 12.057], ["W", 6.332, 8.963, 12.209], ["W", 3.656, 9.702, 12.317], ["W", 1.013, 10.444, 12.42], ["W", -1.605, 11.168, 12.624], ["W", 5.253, 11.906, 12.773], ["W", 2.595, 12.627, 12.9], ["W", -0.03, 13.367, 13.053], ["W", -2.654, 14.107, 13.221], ["W", 4.204, 14.847, 13.34], ["W", 1.566, 15.594, 13.437], ["W", 2.109, 0.494, 13.575], ["W", 8.969, 1.249, 13.698], ["W", 6.334, 1.983, 13.749], ["W", 3.711, 2.733, 13.828], ["W", 1.054, 3.498, 13.943], ["W", 7.912, 4.247, 14.003], ["W", 5.276, 4.977, 14.05], ["W", 2.63, 5.722, 14.124], ["W", -0.014, 6.469, 14.201], ["W", 6.856, 7.194, 14.275], ["W", 4.21, 7.92, 14.369], ["W", 1.566, 8.666, 14.463], ["W", -1.07, 9.397, 14.584], ["W", 5.791, 10.124, 14.719], ["W", 3.148, 10.857, 14.848], ["W", 0.513, 11.602, 14.98], ["W", -2.13, 12.335, 15.136], ["W", 4.728, 13.072, 15.264], ["W", 2.089, 13.816, 15.405], ["W", -0.54, 14.554, 15.53], ["W", 6.323, 15.29, 15.665], ["W", 6.846, 0.185, 15.764], ["W", 4.215, 0.929, 15.863], ["W", 1.577, 1.668, 15.967], ["W", 8.436, 2.408, 16.058], ["W", 5.799, 3.149, 16.122], ["W", 3.158, 3.892, 16.193]], "upper_crystal": {"fills_the_heights_above_A": 16.238, "vectors_A": [[-9.507, 0.0, 0.0], [3.169, -15.8449, 0.0], [-2.6408, 0.7394, 0.1056]], "atoms_A": [["W", 0.514, 4.637, 16.291]]}}, "notes_on_the_results": {"doubts": ["The host has changed its form, which the added resistance includes. With the guests taken out again, r²SCAN relaxes it to 2.82 eV a repeat above the clean form, where it has 1.61 fΩ m² against the clean form's 1.63.", "In PBEsol and LAK: a crystal's potential in the slab strays from its bulk's by over 0.15 eV somewhere, so the slab may be too short."]}, "run_times": ["search for the boundary's low forms, on the learned potentials NEP89, PET-MAD-XS and PET-MAD, 3 runs: 4,681 to 4,725 s each on 32 vCPUs (AMD EPYC, Intel Xeon).", "anneals by molecular dynamics, and relaxations with a learned potential, and not DFT (300 atoms): 896 s on one shared H100.", "r²SCAN relaxation of a form of the boundary, in our DFT code, 7 runs (298 to 304 atoms): 24 to 43 s each on one H100.", "r²SCAN single points of the grains' perfect crystals, in our DFT code (1 atoms): 8 s on 16 vCPUs (AMD EPYC).", "r²SCAN relaxation of the clean boundary, in our DFT code (292 atoms): 333 s on 32 vCPUs (Intel Xeon).", "relaxations of the guest in the perfect crystal's holes, on the learned potential PET-MAD (145 atoms): 92 s on 32 vCPUs (AMD EPYC).", "r²SCAN relaxation of the guest in the perfect crystal, in our DFT code, 2 runs (144 to 145 atoms): 339 to 522 s each on 16 vCPUs (Intel Xeon, Intel Xeon 6975P-C).", "r²SCAN single point of the perfect supercell, in our DFT code (144 atoms): 247 s on 16 vCPUs (Intel Xeon).", "r²SCAN single point of the guest in the perfect crystal, in our DFT code (144 atoms): 93 s on one H100.", "r²SCAN single point of the perfect supercell, in our DFT code (144 atoms): 69 s on one H100.", "PBEsol relaxation of the bulk, in our DFT code (1 atoms): 9 s on one H200.", "PBEsol single point of the guest in the perfect crystal, in our DFT code (144 atoms): 63 s on one H100.", "PBEsol single point of the perfect supercell, in our DFT code (144 atoms): 40 s on one H100.", "RPBE relaxation of the bulk, in our DFT code (1 atoms): 7 s on one H200.", "RPBE single point of the guest in the perfect crystal, in our DFT code (144 atoms): 59 s on one H100.", "RPBE single point of the perfect supercell, in our DFT code (144 atoms): 38 s on one H100.", "r²SCAN single point of the bicrystal with its guests, in our DFT code (302 atoms): 180 s on one H100.", "r²SCAN single points of the grains' perfect crystals, in our DFT code (1 atoms): 14 s on one H100.", "PBEsol single point of the bicrystal with its guests, in our DFT code (302 atoms): 117 s on one H100.", "PBEsol single points of the grains' perfect crystals, in our DFT code (1 atoms): 24 s on one H100.", "RPBE single point of the bicrystal with its guests, in our DFT code (302 atoms): 107 s on one H100.", "RPBE single points of the grains' perfect crystals, in our DFT code (1 atoms): 13 s on one H100.", "r²SCAN single point of the bicrystal, in our DFT code (292 atoms): 171 s on one H100.", "PBEsol single point of the bicrystal, in our DFT code (292 atoms): 103 s on one H100.", "RPBE single point of the bicrystal, in our DFT code (292 atoms): 94 s on one H100.", "r²SCAN transmission in our DFT code, 3 runs (429 to 434 atoms): 751 to 836 s each on one H100.", "PBEsol transmission in our DFT code, 2 runs (429 to 434 atoms): 761 to 771 s each on one H100.", "LAK transmission in our DFT code, 2 runs (429 to 434 atoms): 864 to 926 s each on one H100.", "transmission in our DFT code, with no result as it ran out of memory, 4 runs: 33 to 38 s each on one H100.", "PBEsol+SOC transmission in our DFT code, in which at least one calculation stopped for want of memory, 4 runs: 3 to 2,347 s each on 32 vCPUs (AMD EPYC, Intel Xeon).", "r²SCAN relaxation of the boundary with its guests taken out again, in our DFT code (294 atoms): 2,324 s on 32 vCPUs (AMD EPYC)."]}